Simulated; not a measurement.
{"series": "dissociative adsorption, as the site's atoms change (reaction: SnH₄(g) → SnH₃* + H*; crystal: Ge; face: (001)-2×1; cover of the other sites: H; site: the two atoms of one dimer)", "what_changes": "the site's atoms", "about": "These values are gathered from the members' own records, and the series may have further members that aren't given here. A pair of members is compared in the methods that have both. The methods disagree on it if two put it in opposite orders, each by more than any stated margin, and it's otherwise too close to tell if one is within that margin. Signs are counted likewise. A percentage is null where the mean size is within the margin. Agreement between methods doesn't show that they're right.", "quantities": [{"quantity": "the adsorption energy, in eV", "methods_and_checks": ["Plane-wave PAW DFT on slabs in the DFT code, with no zero-point terms. A learned potential proposed the structures, r²SCAN+rVV10 converged them, and any other method is a single point on those. This sort of step missed our check against measurements. Against 3 measured activation energies of hydrides' and HCl's sticking on Si(001) and Ge(001), with zero-point terms added and the lowest of our mechanisms for each, r²SCAN+rVV10 was off by 0.33 eV on average (98% of their mean size), and too low in each. On the same structures the error was 0.26 eV (77%) in HSE06-D3(BJ), 0.21 eV (62%) in rev-vdW-DF2, 0.19 eV (57%) in RPBE. An apparent activation energy of sticking is only a rough measure of the saddle's energy from the gas. RPBE has no dispersion term, so can put a state that dispersion binds, as it does a large adsorbed molecule, far too high. The methods' agreement is therefore also counted without it. A value “on a cluster” is a hybrid's on the slab, corrected to the named method on a cluster that is cut from it, and so isn't independent of that hybrid's."], "members": [{"member": "at the two atoms of one dimer (bare Ge and bare Ge)", "r²SCAN+rVV10": -0.56, "HSE06-D3(BJ)": -0.69, "rev-vdW-DF2": -0.45, "RPBE": 0.16, "ωB97M-V on a cluster": -0.64}, {"member": "at the two atoms of one dimer (bare Ge and bare Sn)", "r²SCAN+rVV10": -0.55, "HSE06-D3(BJ)": -0.66, "rev-vdW-DF2": -0.44, "RPBE": 0.05, "ωB97M-V on a cluster": -0.6}], "agreement": {"margin": 0.03, "all methods but RPBE and ωB97M-V on a cluster": {"on_each_member's_sign": {"agree": 2, "disagree": 0}, "on_each_pair's_order": {"agree": 0, "disagree": 0, "too_close_to_tell": 1}}, "all methods": {"on_each_member's_sign": {"agree": 0, "disagree": 2}, "on_each_pair's_order": {"agree": 0, "disagree": 1}}, "HSE06-D3(BJ) against r²SCAN+rVV10": {"on_each_member's_sign": {"agree": 2, "disagree": 0}, "on_each_pair's_order": {"agree": 0, "disagree": 0, "too_close_to_tell": 1}, "mean_difference": -0.12, "mean_absolute_difference_as_percent_of_the_mean_size": 21.6, "mean_absolute_difference_in_changes_between_members_as_percent_of_their_mean_size": null}, "rev-vdW-DF2 against r²SCAN+rVV10": {"on_each_member's_sign": {"agree": 2, "disagree": 0}, "on_each_pair's_order": {"agree": 0, "disagree": 0, "too_close_to_tell": 1}, "mean_difference": 0.11, "mean_absolute_difference_as_percent_of_the_mean_size": 19.8, "mean_absolute_difference_in_changes_between_members_as_percent_of_their_mean_size": null}, "RPBE against r²SCAN+rVV10": {"on_each_member's_sign": {"agree": 0, "disagree": 2}, "on_each_pair's_order": {"agree": 0, "disagree": 0, "too_close_to_tell": 1}, "mean_difference": 0.66, "mean_absolute_difference_as_percent_of_the_mean_size": 118.9, "mean_absolute_difference_in_changes_between_members_as_percent_of_their_mean_size": null}, "ωB97M-V on a cluster against r²SCAN+rVV10": {"on_each_member's_sign": {"agree": 2, "disagree": 0}, "on_each_pair's_order": {"agree": 0, "disagree": 0, "too_close_to_tell": 1}, "mean_difference": -0.065, "mean_absolute_difference_as_percent_of_the_mean_size": 11.7, "mean_absolute_difference_in_changes_between_members_as_percent_of_their_mean_size": null}}}, {"quantity": "the reaction energy, in eV", "methods_and_checks": ["Plane-wave PAW DFT on slabs in the DFT code, with no zero-point terms. A learned potential proposed the structures, r²SCAN+rVV10 converged them, and any other method is a single point on those. This sort of step missed our check against measurements. Against 3 measured activation energies of hydrides' and HCl's sticking on Si(001) and Ge(001), with zero-point terms added and the lowest of our mechanisms for each, r²SCAN+rVV10 was off by 0.33 eV on average (98% of their mean size), and too low in each. On the same structures the error was 0.26 eV (77%) in HSE06-D3(BJ), 0.21 eV (62%) in rev-vdW-DF2, 0.19 eV (57%) in RPBE. An apparent activation energy of sticking is only a rough measure of the saddle's energy from the gas. RPBE has no dispersion term, so can put a state that dispersion binds, as it does a large adsorbed molecule, far too high. The methods' agreement is therefore also counted without it. A value “on a cluster” is a hybrid's on the slab, corrected to the named method on a cluster that is cut from it, and so isn't independent of that hybrid's."], "members": [{"member": "at the two atoms of one dimer (bare Ge and bare Ge)", "r²SCAN+rVV10": -2.06, "HSE06-D3(BJ)": -2.18, "rev-vdW-DF2": -1.67, "RPBE": -1.28, "ωB97M-V on a cluster": -2.17}, {"member": "at the two atoms of one dimer (bare Ge and bare Sn)", "r²SCAN+rVV10": -1.85, "HSE06-D3(BJ)": -1.96, "rev-vdW-DF2": -1.45, "RPBE": -1.11}], "agreement": {"margin": 0.03, "all methods but RPBE and ωB97M-V on a cluster": {"on_each_member's_sign": {"agree": 2, "disagree": 0}, "on_each_pair's_order": {"agree": 1, "disagree": 0}}, "all methods": {"on_each_member's_sign": {"agree": 2, "disagree": 0}, "on_each_pair's_order": {"agree": 1, "disagree": 0}}, "HSE06-D3(BJ) against r²SCAN+rVV10": {"on_each_member's_sign": {"agree": 2, "disagree": 0}, "on_each_pair's_order": {"agree": 1, "disagree": 0}, "mean_difference": -0.115, "mean_absolute_difference_as_percent_of_the_mean_size": 5.9, "mean_absolute_difference_in_changes_between_members_as_percent_of_their_mean_size": 4.8}, "rev-vdW-DF2 against r²SCAN+rVV10": {"on_each_member's_sign": {"agree": 2, "disagree": 0}, "on_each_pair's_order": {"agree": 1, "disagree": 0}, "mean_difference": 0.395, "mean_absolute_difference_as_percent_of_the_mean_size": 20.2, "mean_absolute_difference_in_changes_between_members_as_percent_of_their_mean_size": 4.8}, "RPBE against r²SCAN+rVV10": {"on_each_member's_sign": {"agree": 2, "disagree": 0}, "on_each_pair's_order": {"agree": 1, "disagree": 0}, "mean_difference": 0.76, "mean_absolute_difference_as_percent_of_the_mean_size": 38.9, "mean_absolute_difference_in_changes_between_members_as_percent_of_their_mean_size": 19.0}}}]}